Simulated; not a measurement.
{"formula": "Be2GeSiAs4", "space_group": "I-4", "property": "point defect", "of": {"defect": "Al on Be's site", "site": ["Be", "2c", 0, 0.5, 0.25]}, "method": {"name": "r²SCAN supercell at one k-point, searched from several starting structures in PBEsol, corrected for its size, and set against HSE06's band edges", "program": "VASP 6.6.1, with our DFT code for the band edges and the permittivity, and pydefect 0.10.1 for the correction", "known_error": "Twenty donors' levels were 0.15 eV from measured ones on average, but the seven deeper than 0.1 eV were 0.4 off and the worst 1.4; formation energies were 0.5 eV off for Schottky and Frenkel pairs, nearly all in halides, and a like calculation of neutral oxygen vacancies was 0.8 eV off."}, "notes": ["Charges from +1 to −1 were calculated, in a supercell of 48 atoms whose images lie 10.0 Å apart. There, at one mean-value k-point, away from Γ, VASP relaxed eleven defect structures with PBEsol, and then, with r²SCAN, the best at each charge that the defect held. A relaxation stops, often at its first step in the second functional, once it is predicted to gain under 4 meV more in the first or 8 meV in the second, and that gain is counted. One that runs out of steps may have up to 50 meV left. The size correction (after Kumagai and Oba) uses a static permittivity of 11.3 to 11.6 by axis. Of two sites it is on the one that is lowest at a charge of +1, by 0.05 eV in PBEsol. Its other charges were started only there, and on another site its levels may differ.", "Only the nearest neighbours are listed, so longer bonds may be left out."], "caution": "Some of these results are doubtful; see the notes after them.", "structure": {"cell": {"a": 5.367, "c": 10.745}, "sites": [["Be", "2a", 0, 0, 0], ["Be", "2c", 0, 0.5, 0.25], ["Ge", "2b", 0, 0, 0.5], ["Si", "2d", 0, 0.5, 0.75], ["As", "8g", 0.2274, 0.2441, 0.1273]], "relaxed_in": "r²SCAN", "starting_structure": "a calculated one from the Open Quantum Materials Database"}, "values": {"host_band_gap_eV": 1.26, "stable_charges": [1, 0], "transition_levels": [{"charges": "+1/0", "above_valence_band_eV": 1.22, "below_conduction_band_eV": 0.03, "kind": "shallow donor"}], "formation_energy_with_fermi_level_at_valence_band_top_eV": {"+1": -0.14, "0": 1.08}, "formation_energy_with_fermi_level_in_mid_gap_eV": 0.49, "growth_for_these_energies": {"favours_the_defect": "most", "chemical_potentials_from_elements_at_0_K_eV": {"Al": -1.13, "Be": -0.73}, "in_equilibrium_with": ["solid BeGeAs₂ from the Materials Project", "solid AlAs from the Materials Project", "solid GeAs from the Materials Project"]}}, "ground_state": {"method": "r²SCAN", "program": "our DFT code", "energy_above_hull_meV_per_atom": 0, "magnetic_order": "none"}, "notes_on_the_results": {"notes": ["Aligned by the mean electrostatic potential, HSE06's valence-band top lies 0.21 eV below r²SCAN's, and its conduction-band bottom 0.17 eV above r²SCAN's, whose gap is 0.87 eV with the supercell's settings. Unless it is said below, a deep level stays put while those edges move, so its depth changes by that edge's shift.", "The level (+1/0) is shallow: no deeper state of its electron was found by a search that began in PBEsol, and a hydrogen-like model with a calculated band mass of 0.32 free-electron masses binds it by roughly 0.034 eV.", "At a charge of +1, it has 4 As at 2.41 Å, where Be had 4 As at 2.26 Å.", "At a charge of −1 the extra electrons spread widely from each of the search's usual starting structures that settled in PBEsol, whose conduction band lies too low. So four distorted starting structures were relaxed again at a k-point where that band lies 0.39 eV higher. None gave a settled structure with those electrons localised in the gap. A DX centre isn't ruled out.", "With the Fermi level less than 0.14 eV above the valence-band top its energy is below zero, so it would form until it had pushed the Fermi level back.", "The remaining notes are on the crystal's structure and ground state.", "At its size, the gap in r²SCAN is typically 20 to 40% too narrow, by our tests, and can be under half the real one."]}, "run_times": {"this_property": ["Our DFT code, r²SCAN single point (8 atoms, 75 k-points): 5 s on 4 vCPUs (AMD EPYC).", "Our DFT code, HSE06 single point with band energies (8 atoms, 5×5×5 k-mesh, bands at 2 k-points): 59 s on 16 vCPUs (AMD EPYC).", "Our DFT code, r²SCAN single point with band energies (8 atoms, 128 k-points, bands at 4 k-points): 10 s on 4 vCPUs (AMD EPYC).", "Our DFT code, r²SCAN DFPT Γ-point phonons, permittivity and Born charges with their ground state (8 atoms, 128 k-points, 432-point k-mesh for the density and further k-points of its own for the field's response): 75 s on 16 vCPUs (AMD EPYC).", "pydefect, finite-size charge corrections, 10 runs: 2 s each on 4 vCPUs (AMD EPYC), summing to 20 s.", "Its runs, timed or not, include those on the perfect crystal, and any on an element, but not those behind its hull of competing phases."]}}